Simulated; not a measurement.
{"formula": "Rb3AuO", "space_group": "P6_3/mmc", "property": "spin–orbit splittings at the band edges", "method": {"name": "r²SCAN with spin–orbit coupling", "program": "dft", "known_error": "In our tests on 11 semiconductors with no atom heavier than tellurium, r²SCAN's split-off energies were typically 5% under the measured ones (in Carrier and Wei, arXiv:cond-mat/0403409), while its gaps are usually too narrow, and its spin splittings have had only one test against measurement (Sakano et al., arXiv:1205.3005)."}, "notes": ["The bands, and so the gap, were made self-consistent with spin–orbit coupling, with no atom moved.", "The crystal has an inversion, which with time reversal keeps every level twofold, so no band's spins are split.", "Coordinates of k are in the reciprocal axes of the conventional cell.", "The remaining notes are on the crystal's structure and ground state.", "In our tests on compounds of Rh, Ir, Pd, Pt or Au with oxygen or a halogen, the gap in r²SCAN+rVV10 was typically 30 to 50% narrower than HSE06's, which may itself be too wide."], "caution": "The crystal's structure or ground state is in some doubt; see the notes after the results.", "structure": {"cell": {"a": 7.314, "c": 6.806}, "sites": [["Rb", "6h", 0.8399, 0.6798, 0.25], ["Au", "2c", "1/3", "2/3", 0.25], ["O", "2a", 0, 0, 0]], "relaxed_in": "r²SCAN+rVV10", "starting_structure": "a calculated one from the Alexandria database"}, "values": {"r²SCAN_gap_without_the_coupling_eV": 1.21, "r²SCAN_gap_with_the_coupling_eV": 1.14, "valence_top_at": "K", "conduction_bottom_at": "near k = (0.5, 0, 0.29)", "valence_spin_splitting_meV": 0, "valence_spin_splitting_coefficient_α_eV_Å": 0, "conduction_spin_splitting_meV": 0, "conduction_spin_splitting_coefficient_α_eV_Å": 0}, "ground_state": {"method": "r²SCAN+rVV10", "program": "dft", "energy_above_hull_meV_per_atom": 19, "magnetic_order": "none"}, "notes_on_the_results": {"notes": ["Without the coupling, neither edge is a threefold level that lies clear of the other bands, so no split-off energy is given.", "The remaining notes are on the crystal's structure and ground state.", "Another structure of this formula, one built by analogy with a form of Rb₃OCl, in space group Pnma, lies 11 meV per atom below the crystal."]}, "run_times": {"this_property": ["r²SCAN single point, 2 runs (10 atoms): 11 s (4×4×4 k-mesh) and 13 s (150 k-points) on 4 vCPUs (Intel Xeon).", "r²SCAN single point with band energies, 2 runs (10 atoms, 4×4×4 k-mesh): 15 s (bands at 30 k-points) and 16 s (bands at 27 k-points) on 4 vCPUs (Intel Xeon).", "r²SCAN+SOC single point with band energies (10 atoms, 4×4×4 k-mesh, with a search for the band edges over many further k-points): 16 s on 16 vCPUs (Intel Xeon).", "Together these used 7.9 vCPU-minutes."]}}